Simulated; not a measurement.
{"formula": "BaPt2S3", "space_group": "P4_12_12", "property": "point defect", "of": {"defect": "Ba vacancy"}, "method": {"name": "r²SCAN supercell at one k-point, searched from several starting structures in PBEsol, corrected for its size, and set against HSE06's band edges", "program": "VASP 6.6.1, with our DFT code for the band edges and the permittivity, and pydefect 0.10.1 for the correction"}, "notes": ["Charges from +2 to −2 were calculated, in a supercell of 48 atoms whose images lie 9.6 Å apart. There, at one mean-value k-point, away from Γ, VASP relaxed 27 defect structures with PBEsol, and then, with r²SCAN, the best at each charge that the defect held. A relaxation stops, often at its first step in the second functional, once it is predicted to gain under 4 meV more in the first or 8 meV in the second, and that gain is counted. One that runs out of steps may have up to 50 meV left. The size correction (after Kumagai and Oba) uses a static permittivity of 13.5 to 17.0 by axis.", "The remaining notes are on the crystal's structure and ground state.", "The gap in r²SCAN is typically 20 to 30% too narrow, by our tests."], "caution": "Some of these results are doubtful; see the notes after them.", "values": {"host_band_gap_eV": 2.07, "stable_charges": [-1, -2], "further_charges_may_be_stable": true, "transition_levels": [{"charges": "-1/-2", "above_valence_band_eV": null, "below_conduction_band_eV": null}], "formation_energy_with_fermi_level_at_valence_band_top_eV": {"-1": null, "-2": 2.69}, "formation_energy_with_fermi_level_in_mid_gap_eV": 0.62, "growth_for_these_energies": {"favours_the_defect": "most", "chemical_potentials_from_elements_at_0_K_eV": {"Ba": -4.58}, "in_equilibrium_with": ["solid PtS from the Materials Project", "solid BaPt₂S₄ (structure by analogy)"]}, "opposite_growth": {"chemical_potentials_from_elements_at_0_K_eV": {"Ba": -3.76}, "in_equilibrium_with": ["elemental Pt", "solid BaS from the Materials Project"], "adds_to_formation_energy_eV": 0.82}}, "structure": {"cell": {"a": 6.815, "c": 12.387}, "sites": [["Ba", "4a", 0.1768, 0.1768, 0], ["Pt", "8b", 0.0062, 0.25, 0.3749], ["S", "4a", 0.7444, 0.7444, 0], ["S", "8b", 0.165, 0.256, 0.7461]], "relaxed_in": "r²SCAN", "starting_structure": "a measured one from the Crystallography Open Database"}, "ground_state": {"method": "r²SCAN", "program": "our DFT code", "energy_above_hull_meV_per_atom": 0, "magnetic_order": "none"}, "notes_on_the_results": {"notes": ["Aligned by the mean electrostatic potential, HSE06's valence-band top lies 0.52 eV below r²SCAN's, and its conduction-band bottom 0.34 eV above r²SCAN's, whose gap is 1.21 eV with the supercell's settings. These values leave out spin–orbit coupling, which narrows the ground state's gap by 0.02 eV. Unless it is said below, a deep level stays put while those edges move, so its depth changes by that edge's shift.", "The level (−1/−2) isn't settled: at a charge of −1, the search for a trapped hole found only one that has at most a quarter of its orbital on any one atom, and whose depth this method can't give. It isn't known whether the defect can turn positive.", "At a charge of −2, its 6 nearest S (at first 3.19 to 3.52 Å away) move by up to 0.2 Å outwards, and its 2 nearest Pt (at first 3.52 Å away) move by under 0.05 Å on average.", "At a charge of +2 and 0 at least one starting structure didn't settle, or rearranged the whole cell, and is left out. At a charge of 0 or above, the vacancy's holes can bond the anions around it in many ways. So further starting structures brought those anions together, or moved one towards the empty site. The most promising new structures, if any, were also relaxed in r²SCAN, and count where it finds them clearly lower. A still lower one isn't ruled out.", "These further numbers aren't settled. A state at a charge of −1 isn't counted, since a carrier might trap itself more deeply. If it is counted, then by r²SCAN's own states, at 0, −1 and −2, (0/−1) lies 0.05 eV inside the valence band, and (−1/−2) lies 0.18 eV above the valence-band top. A carrier in a wide orbital is counted from its band edge there, and moves with it from r²SCAN to HSE06. The energy of a hole in a wide orbital depends on the cell. At its one k-point, the perfect crystal's highest filled level lies 0.18 eV below the valence-band top. At a charge of −1 the search for a trapped hole found one that is bound by 0.17 eV, but only 17% of it lies on its leading atom. The distortion that traps the hole costs 0.54 eV, so that its light would peak at 1.37 eV.", "Whether a charge more positive than −1 is stable isn't known, since that turns on an energy that this method can't give.", "These numbers aren't settled, and are only for information. With the Fermi level at the valence-band top, the formation energy came out at 2.39 eV or less at a charge of 0 and 2.45 eV or less at −1. A bound isn't a run's energy, but that of the next charge with a weakly bound carrier added.", "With the Fermi level less than 0.73 eV below the conduction-band bottom its energy is below zero, so it would form until it had pushed the Fermi level back.", "Another form of this crystal is 4 meV per atom lower, so this one may be unstable to a distortion that this supercell can't hold."], "on_the_method": {"known_error": "This sort of defect wasn't checked systematically, but donors' levels deeper than 0.1 eV were 0.4 eV from measured ones on average, and anion vacancies' 0.6 eV; formation energies were 0.5 eV off for Schottky and Frenkel pairs, nearly all in halides, and a like calculation of neutral oxygen vacancies was 0.8 eV off."}}, "run_times": {"this_property": ["Our DFT code, r²SCAN single point (24 atoms, 16 k-points): 16 s on 4 vCPUs (AMD EPYC).", "Our DFT code, HSE06 single point with band energies (24 atoms, 32 k-points, bands at 3 k-points): 3.0 min on 32 vCPUs (AMD EPYC).", "Our DFT code, r²SCAN single point with band energies (24 atoms, 75 k-points, bands at 4 k-points): 16 s on 16 vCPUs (AMD EPYC).", "Our DFT code, r²SCAN DFPT Γ-point phonons, permittivity and Born charges with their ground state (24 atoms, 36 k-points, further k-points of its own for the field's response): 3.7 min on 16 vCPUs (AMD EPYC).", "pydefect, finite-size charge corrections, 21 runs: 2 to 3 s each on 4 vCPUs, summing to 54 s.", "Its runs, timed or not, include those on the perfect crystal, and any on an element, but not those behind its hull of competing phases."]}}